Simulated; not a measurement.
{"formula": "Rb4ThMo4O16", "space_group": "C2/c", "property": "point defect", "of": {"defect": "Y on Th's site"}, "method": {"name": "DD-RSH-CAM supercell at one k-point, with the atoms held where r²SCAN left them after a search in PBEsol, and corrected for its size", "program": "VASP 6.6.1, with our DFT code for the band gap and the permittivities, and pydefect 0.10.1 for the correction", "known_error": "Four deep acceptors' levels were 0.4 to 1.2 eV deeper than measured."}, "notes": ["Charges from +1 to −1 were calculated, in a supercell of 100 atoms whose images lie 12.8 Å apart. There, at one mean-value k-point, away from Γ, VASP relaxed ten defect structures with PBEsol, and then, with r²SCAN, the best at each charge that the defect held. A relaxation stops, often at its first step in the second functional, once it is predicted to gain under 4 meV more in the first or 8 meV in the second, and that gain is counted. One that runs out of steps may have up to 50 meV left. The size correction (after Kumagai and Oba) uses a static permittivity of 7.3 to 10.3 by axis.", "This Y has no valence electron left to give once the defect's charge is −1, so at +1 the further holes are on the host's atoms. Only the nearest neighbours are listed, so longer bonds may be left out.", "The remaining notes are on the crystal's structure and ground state.", "In a wide-gap oxide of Ti, V, Nb, Ta, Mo or W, the gap in r²SCAN is typically 0 to 15% below the measured edge of absorption, by our tests."], "caution": "Some of these results are doubtful; see the notes after them.", "structure": {"cell": {"a": 26.921, "b": 6.39, "c": 11.408, "beta": 114.05}, "sites": [["Rb", "8f", 0.1106, 0.2483, 0.2058], ["Rb", "8f", 0.2253, 0.2523, 0.6494], ["Th", "4e", 0, 0.7475, 0.25], ["Mo", "8f", 0.0509, 0.2453, 0.474], ["Mo", "8f", 0.1637, 0.2176, 0.9182], ["O", "8f", 0.0027, 0.0535, 0.381], ["O", "8f", 0.0318, 0.362, 0.5919], ["O", "8f", 0.0554, 0.4408, 0.3678], ["O", "8f", 0.0911, 0.1583, 0.8393], ["O", "8f", 0.114, 0.1328, 0.5546], ["O", "8f", 0.1806, 0.4221, 0.8389], ["O", "8f", 0.1834, 0.2852, 0.0804], ["O", "8f", 0.1976, 0.01, 0.4051]], "relaxed_in": "r²SCAN", "starting_structure": "a measured one from the Crystallography Open Database"}, "values": {"host_band_gap_eV": 7.25, "stable_charges": [1, 0, -1], "transition_levels": [{"charges": "+1/0", "above_valence_band_eV": 2.41, "below_conduction_band_eV": 4.84}, {"charges": "0/-1", "above_valence_band_eV": 2.66, "below_conduction_band_eV": 4.59}]}, "ground_state": {"method": "r²SCAN", "program": "our DFT code", "energy_above_hull_meV_per_atom": 0, "magnetic_order": "none"}, "notes_on_the_results": {"notes": ["VASP then ran DD-RSH-CAM on four of the defect's structures and on the perfect cell, with the atoms held. Those are the states that were stable in r²SCAN or might become so, and the hybrid hasn't tested any other charge. The valence-band top is the perfect cell's highest level, moved by r²SCAN's step from its k-point to the true top, and the gap of 7.2 eV is DD-RSH-CAM's by our DFT code. These values leave out spin–orbit coupling, which hardly changes the ground state's gap. DD-RSH-CAM's share of exact exchange falls from 100% at short range to 33% at long range, which is the inverse of the crystal's electronic permittivity, and is half way between at 0.4 Å. Where a band edge is made of d levels whose shell isn't full, DD-RSH-CAM's gap can be far too wide: by 1 to 3 eV in the monoxides from MnO to NiO (Liu et al., 2020, J. Phys.: Condens. Matter 32, 015502). In our tests it is 0.7 eV too wide in TiO₂, whose shell is empty, and in LiCoO₂, whose cobalt has no moment, it is 6.5 eV where HSE06 gives 4.2. Where a band edge is made of f levels, DD-RSH-CAM's gap can be far too wide. In our tests of CeO₂ and ThO₂, whose f shells are empty, it is 5.0 and 7.3 eV, where HSE06 gives 3.6 and 6.1.", "As the Fermi level rises through the gap, the defect's charge goes from +1 to 0, then −1. (+1/0) lies 2.41 eV above the valence-band top and 4.84 eV below the conduction-band bottom. (0/−1) lies 2.66 eV above the valence-band top and 4.59 eV below the conduction-band bottom.", "Counting from the valence-band top, the study from r²SCAN's energies, in HSE06's gap of 5.1 eV, has (+1/0) unsettled at 0.86 eV; (0/−1) at 1.44 eV. That puts (0/−1) 3.71 eV below HSE06's conduction-band bottom. That study's energy at a charge of 0 isn't plain r²SCAN's, whose self-interaction tends to spread a carrier. The trapped hole's energy is taken from its orbital, as calculated in the same structure without that carrier.", "At a charge of −1, it has 8 O at 2.28 to 2.48 Å, where Th had 8 O at 2.32 to 2.50 Å. At a charge of 0, with one unpaired electron and 62% of the atoms' spin on one O, it has 8 O at 2.22 to 2.43 Å, where Th had 8 O at 2.32 to 2.50 Å. At a charge of +1, it has 8 O at 2.20 to 2.48 Å, where Th had 8 O at 2.32 to 2.50 Å, and lies 0.3 Å off the site, and 2 O atoms have moved 0.9 Å off their sites, and two O have formed a bond of 1.50 Å.", "At a charge of +1, DD-RSH-CAM leaves a force of 2.2 eV/Å, net of any in the perfect cell, on an atom, so that state might gain up to some tenths of an eV by relaxing. With self-interaction taken out, the study in r²SCAN traps a hole 1.44 eV from the valence-band top, at a charge of 0. Methods can differ by half an eV or more on such a carrier, even on one structure.", "In the study in r²SCAN, the last hole at a charge of +1 is bound hardly more deeply, if at all, than one that traps itself in the perfect crystal, which gains 0.89 eV with its self-interaction avoided. So it may belong or pass to the host, and that charge may not be stable."]}, "run_times": {"this_property": ["Our DFT code, r²SCAN DFPT permittivity and Born charges with their ground state (50 atoms, 15 k-points, further k-points of its own for the field's response): 79 s on 16 vCPUs (Intel Xeon).", "Our DFT code, RPA@r²SCAN dielectric matrix at one q-point with its ground state (50 atoms, 3 k-points, 3,738 empty bands, 100 eV screening cutoff): 7.9 min on 16 vCPUs (AMD EPYC).", "Our DFT code, DD-RSH-CAM single point (50 atoms, 9 k-points): 4.9 min on 32 vCPUs (Intel Xeon).", "Our DFT code, DD-RSH-CAM's screened stand-in single point with band energies (50 atoms, 9 k-points, bands at 4 k-points): 8.1 min on 32 vCPUs (Intel Xeon).", "Our DFT code, r²SCAN single point (50 atoms, 15 k-points): 12 s on 16 vCPUs (AMD EPYC).", "Our DFT code, HSE06 single point with band energies (50 atoms, 9 k-points, bands at 4 k-points): 6.1 min on 32 vCPUs (AMD EPYC).", "Our DFT code, r²SCAN single point with band energies (50 atoms, 36 k-points, bands at 4 k-points): 22 s on 16 vCPUs (AMD EPYC).", "Our DFT code, r²SCAN DFPT Γ-point phonons, permittivity and Born charges with their ground state (50 atoms, 15 k-points, further k-points of its own for the field's response): 4.4 min on 16 vCPUs (AMD EPYC).", "pydefect, finite-size charge corrections, 20 runs: 2 to 6 s each on 4 vCPUs, summing to 51 s.", "Its runs, timed or not, include those on the perfect crystal, and the semilocal search for the defect's structures."]}}